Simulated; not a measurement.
{"formula": "Ba2B6O9(OH)4", "space_group": "P2_1", "property": "relaxed structure and ground state", "method": {"name": "rVV10", "program": "VASP 6.6.1", "in_general": "The crystal is relaxed with density functional theory in VASP, a plane-wave PAW code, using rVV10, a nonlocal van der Waals functional, with spin. DFT starts from a learned potential's guess (PET-MAD or PET-OMat) where that lies near the starting structure, and from the starting structure too where the guess goes far. A few collinear magnetic orders are tried wherever a moment survives, and the relaxation keeps the starting symmetry unless such an order lowers it. All this is at 0 K, for perfectly ordered crystals, without zero-point energy, spin–orbit coupling or a Hubbard U. VASP gives the energies, forces and stresses, and our own optimiser moves the atoms and the cell, with the stress corrected for the finite cutoff."}, "values": {"volume_Å3_per_atom": 10.05, "density_g_per_cm3": 3.64, "formation_energy_eV_per_atom": -2.379, "band_gap_eV": 5.13, "least_direct_gap_eV": 5.13, "magnetic_order": "none"}, "structure": {"cell": {"a": 6.855, "b": 8.778, "c": 8.5, "beta": 100.62}, "sites": [["Ba", "2a", 0.1928, 0, 0.2836], ["Ba", "2a", 0.2474, 0.1406, 0.7636], ["H", "2a", 0.1891, 0.8011, 0.6083], ["H", "2a", 0.3242, 0.5502, 0.7353], ["H", "2a", 0.3762, 0.8396, 0.0075], ["H", "2a", 0.4439, 0.2696, 0.2077], ["B", "2a", 0.0731, 0.3551, 0.0573], ["B", "2a", 0.0935, 0.3638, 0.3672], ["B", "2a", 0.141, 0.6356, 0.0535], ["B", "2a", 0.3528, 0.5716, 0.4086], ["B", "2a", 0.3692, 0.4644, 0.9619], ["B", "2a", 0.4581, 0.2948, 0.4528], ["O", "2a", 0.0086, 0.5169, 0.0349], ["O", "2a", 0.0377, 0.294, 0.2071], ["O", "2a", 0.0625, 0.7756, 0.0813], ["O", "2a", 0.0862, 0.8723, 0.5578], ["O", "2a", 0.1587, 0.529, 0.3632], ["O", "2a", 0.2503, 0.2709, 0.4668], ["O", "2a", 0.2674, 0.4669, 0.7898], ["O", "2a", 0.2829, 0.338, 0.0384], ["O", "2a", 0.3367, 0.6161, 0.0409], ["O", "2a", 0.4068, 0.7252, 0.4065], ["O", "2a", 0.4139, 0.9475, 0.0192], ["O", "2a", 0.4855, 0.7217, 0.6912], ["O", "2a", 0.4977, 0.9641, 0.5494]], "relaxed_in": "rVV10", "starting_structure": "a measured one from the Crystallography Open Database", "before_relaxation": {"space_group": "P2_1", "cell": {"a": 6.828, "b": 8.706, "c": 8.441, "beta": 100.61}, "sites": [["Ba", "2a", 0.1963, 0, 0.2814], ["Ba", "2a", 0.2455, 0.1389, 0.7632], ["H", "2a", 0.159, 0.8218, 0.624], ["H", "2a", 0.297, 0.5288, 0.727], ["H", "2a", 0.3889, 0.854, 0.0228], ["H", "2a", 0.462, 0.2608, 0.221], ["B", "2a", 0.0717, 0.3537, 0.0576], ["B", "2a", 0.0959, 0.362, 0.3684], ["B", "2a", 0.1409, 0.6327, 0.0528], ["B", "2a", 0.3545, 0.5709, 0.4089], ["B", "2a", 0.3665, 0.4606, 0.962], ["B", "2a", 0.4591, 0.2935, 0.4518], ["O", "2a", 0.0081, 0.5165, 0.034], ["O", "2a", 0.0356, 0.294, 0.2084], ["O", "2a", 0.0648, 0.7745, 0.0808], ["O", "2a", 0.0788, 0.8725, 0.5539], ["O", "2a", 0.1614, 0.5272, 0.3617], ["O", "2a", 0.2514, 0.2695, 0.4657], ["O", "2a", 0.2666, 0.463, 0.7915], ["O", "2a", 0.2794, 0.3351, 0.0388], ["O", "2a", 0.3353, 0.6125, 0.0419], ["O", "2a", 0.4078, 0.7248, 0.4072], ["O", "2a", 0.4179, 0.9449, 0.0167], ["O", "2a", 0.4869, 0.7213, 0.6898], ["O", "2a", 0.4963, 0.963, 0.5476]]}}, "measured": ["Measured at an unlisted temperature: a = 6.828 Å, b = 8.706 Å, c = 8.441 Å and β = 100.61° (Wang et al., Inorganic Chemistry, 2012; COD 4328246). The relaxed volume is 1.9% larger. In the measured cell, the relaxed fractional coordinates put every atom but H within 0.06 Å of its measured place, and every H within 0.33 Å. A measured place of H is often rough, above all where it was found with X-rays, which hardly see H and put it too near the atom that it is bonded to."], "notes_on_the_results": {"notes": ["Relaxed Ba₂B₆O₉(OH)₄: space group P2_1, 50 atoms in the primitive cell, 10.05 Å³ per atom, 3.64 g/cm³", "Neighbours: Ba1 has 10 O at 2.66 to 3.11 Å. Ba2 has 11 O at 2.77 to 3.13 Å [1 more O at 3.65 Å]. H1 and H3 have 1 O at 0.98 Å, and face 1 O at 2.01 to 2.14 Å (O–H···O 156 to 165°). H2 has 1 O at 0.98 Å, and faces 1 O at 1.94 Å (O–H···O 163°). H4 has 1 O at 1.00 Å, and faces 1 O at 1.75 Å (O–H···O 170°). B1, B2, B5 and B6 have 4 O at 1.44 to 1.53 Å. B3 and B4 have 3 O at 1.37 to 1.40 Å. O1, O3, O6, O10 and O13 have 2 B at 1.37 to 1.53 Å (118 to 122° apart) and 2 Ba at 2.66 to 3.13 Å. O2, O5, O8 and O9 have 2 B at 1.37 to 1.53 Å (112 to 127° apart) and 1 Ba at 2.82 to 3.03 Å. O4, O7 and O11 have 1 H at 0.98 Å, 1 B at 1.47 to 1.50 Å and 2 Ba at 2.80 to 3.11 Å. O12 has 1 H at 1.00 Å, 1 B at 1.49 Å and 1 Ba at 2.92 Å. The shortest Ba–B distance is 3.32 Å.", "DFT ends in this structure both from the starting structure and from a learned potential's guess.", "Formation energy: −2.379 eV per atom, from bcc Ba (space group Im-3m), H₂ molecules, α-rhombohedral B (space group R-3m) and O₂ molecules.", "Magnetism: no moments survive from a start with parallel spins.", "Band gap (rVV10): 5.13 eV, direct, at Γ."]}, "run_times": {"this_calculation": ["The learned potential PET-MAD, first guess at the structure, which DFT may not use (50 atoms): 26 s on 4 vCPUs (AMD EPYC).", "VASP, rVV10 single point, 3 runs (50 atoms): from 2.1 min (12 k-points, spin-polarised, light settings) to 4.0 min (40 k-points) on 32 vCPUs (AMD EPYC), summing to 8.6 min.", "The learned potential PET-OMat, finite-difference Hessian to precondition DFT's relaxation, 2 runs (50 atoms): 22 to 24 s each on 4 vCPUs (Intel Xeon).", "VASP, rVV10 relaxation, 2 runs (50 atoms): 10 min (12 k-points, 5 steps) and 34 min (8 k-points, 15 steps) on 32 vCPUs.", "VASP, rVV10 single point with band energies (50 atoms, 24 k-points, bands at 75 k-points): 15 min on 32 vCPUs (AMD EPYC).", "Together these used 36 vCPU-hours."]}}